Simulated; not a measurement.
{"formula": "Ba2Sm2Fe4O11", "space_group": "Cmmm", "property": "band gap", "method": {"name": "HSE06, without phonons or spin–orbit coupling", "program": "our DFT code", "known_error": "In our tests on 44 magnetic insulators of 3d metals, HSE06 missed the measured gap, mostly an edge of absorption, by 0.7 eV on average, and was usually too wide."}, "notes": ["Whether the gap is direct is judged in the zone of the magnetic cell, which is twice as large as the crystal's primitive cell and folds its bands.", "Real 4f levels can lie within the gap, and absorb light below it.", "Excitations within a partly filled d shell can absorb light far below this gap.", "The remaining notes are on the crystal's structure and ground state.", "A measured crystal that otherwise matches it is reported with a distortion to a lower symmetry, which the calculated one lacks.", "Sm is calculated as trivalent, with its 4f electrons held in the core, so their moment and levels are left out. Its PAW file is pslibrary's, regenerated with an added f projector that was set by agreement with VASP.", "Sm's empty 4f level may really lie below the conduction band, and narrow the gap.", "r²SCAN+U can choose the wrong magnetic order, or give one to a crystal that really has none."], "structure": {"cell": {"a": 7.964, "b": 15.509, "c": 3.887}, "sites": [["Ba", "4e", 0.25, 0.25, 0], ["Sm", "4g", 0.2711, 0, 0], ["Fe", "4j", 0, 0.1235, 0.5], ["Fe", "4j", 0, 0.3765, 0.5], ["O", "2c", 0.5, 0, 0.5], ["O", "4i", 0, 0.0905, 0], ["O", "4i", 0, 0.3831, 0], ["O", "4j", 0, 0.2469, 0.5], ["O", "8q", 0.2413, 0.1037, 0.5]], "relaxed_in": "r²SCAN+U (U = 2.5 eV on Fe)", "starting_structure": "a measured one from the Crystallography Open Database"}, "values": {"band_gap_eV": 3.37, "gap_type": "indirect", "least_direct_gap_eV": 3.63, "sizes_of_the_largest_moments_within_atomic_spheres_μB": {"Fe": 3.88}}, "ground_state": {"method": "r²SCAN+U", "program": "our DFT code", "energy_above_hull_meV_per_atom": 19, "band_gap_eV": 2.34, "magnetic_order_without_4f_moments": "antiferromagnetic"}, "notes_on_the_results": {"notes": ["The remaining notes are on the crystal's structure and ground state.", "The crystal's relaxation began in space group Pmna with 38 atoms in the primitive cell, and ended within 0.03 Å of the higher symmetry of space group Cmmm."]}, "run_times": {"this_property": ["Our DFT code, HSE06 single point with band energies (38 atoms, 16 k-points, bands at 6 k-points, spin-polarised): 9.2 min on 32 vCPUs (AMD EPYC)."]}}